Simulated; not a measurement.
{"formula": "YbZnIn", "space_group": "P6_3/mmc", "property": "plasma frequency and Fermi velocity", "method": {"name": "r²SCAN", "program": "The DFT code and BoltzTraP2 26.3.1", "known_error": "In our tests on 28 metals, its plasma frequencies missed the measured ones by 13% in the median and were mostly too high, most of all in the magnets Fe and FeSn, at 1.7 and 2.6 times the measured."}, "notes": ["BoltzTraP2 interpolated the bands from 2058 irreducible k-points. The sums over the Fermi surface are at 300 K, without spin–orbit coupling. The plasma frequency is Drude's, unscreened. All electrons are taken to have one mean free path λ, which isn't calculated. Correlations that make electrons heavier are left out.", "The remaining notes are on the crystal's structure and ground state.", "A real form can lie above another if it is made at high pressure or temperature. DFT can also misrank two forms, as r²SCAN puts rutile above anatase, and hcp Co above bcc.", "r²SCAN binds trivalent Yb too weakly, by about 0.6 eV for each Yb atom beyond its usual error, and divalent YbCl₂ by 0.4, in our tests against measurement. It also puts Yb's filled 4f levels too high, which narrows the gap of a compound of divalent Yb or closes it."], "caution": "The crystal's structure or ground state is in some doubt; see the notes after the results.", "values": {"plasma_frequency_eV": 4.87, "rms_fermi_velocity_1e5_m_per_s": 5.57, "resistivity_times_mean_free_path_1e-16_ohm_m2": 12.2, "lowest_plasma_frequency_eV": 4.09, "highest_plasma_frequency_eV": 6.15, "resistivity_times_mean_free_path_along_best_axis_1e-16_ohm_m2": 8.34, "resistivity_times_mean_free_path_along_worst_axis_1e-16_ohm_m2": 15.9}, "structure": {"cell": {"a": 4.691, "c": 7.139}, "sites": [["Yb", "2a", 0, 0, 0], ["Zn", "2c", "1/3", "2/3", 0.25], ["In", "2d", "1/3", "2/3", 0.75]], "relaxed_in": "r²SCAN", "starting_structure": "a calculated one from the Materials Project"}, "ground_state": {"method": "r²SCAN", "program": "dft", "energy_above_hull_meV_per_atom": 13, "magnetic_order": "none"}, "notes_on_the_results": {"notes": ["The plasma frequency is 4.09 eV in the ab plane and 6.15 along c, with a root mean square of 4.87. On their own k-mesh, these sums have 0.66 states per eV and atom at the Fermi level.", "The resistivity times λ is 15.9 × 10⁻¹⁶ Ω m² in the ab plane and 8.34 along c, with a harmonic mean of 12.2.", "The remaining notes are on the crystal's structure and ground state.", "The crystal lies 13 meV per atom above another structure of this formula, one from OQMD in space group Pnma.", "Spin–orbit coupling takes the ground state's density of states at the Fermi level from 0.68 to 1.12 per eV per atom. So large a change may come from a sharp peak, and is then unreliable."]}, "run_times": {"this_property": ["r²SCAN single point with band energies, 2 runs (6 atoms, 486 k-points): 21 s (bands at 56 k-points) and 33 s (bands at 120 k-points) on 4 vCPUs (AMD EPYC).", "r²SCAN single point with band energies, 8 runs (6 atoms, 486 k-points): from 11 s (bands at 320 k-points) to 23 s (bands at 1,029 k-points) on 16 vCPUs (AMD EPYC), summing to 2.0 min.", "BoltzTraP2, band interpolation and Boltzmann transport, 5 runs (6 atoms, 18 bands): from 27 s (56 irreducible k-points) to 61 s (2,058 irreducible k-points) on 4 vCPUs (AMD EPYC), summing to 3.0 min.", "Together these used 48 vCPU-minutes."]}}